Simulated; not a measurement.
{"title": "Diffusion of Au through Mo₃Si, by Mo vacancies", "series": ["Au in silicides, on a metal's site", "Guests in Mo₃Si, on the Mo site"], "method": "Plane-wave PAW DFT in our DFT code, in a neutral periodic cell of the ideal crystal, of fixed size, at 0 K, with no zero-point energy or spin–orbit coupling. The learned potential PET-MAD-S 1.6 proposed starting structures, and gives none of the values. r²SCAN relaxed them with quicker settings: a 2×2×2 k-mesh, a smearing of 0.2 eV, coarser grids, larger cores for a host's late metals, and plane waves that fade out around 390 eV. r²SCAN's energies are single points at those structures, on a 5×5×5 mesh (interpolated from a coarser one) with that cutoff at 450 eV and a search for lower electronic and magnetic states, and are extrapolated from a smearing of 0.1 eV to none. PBEsol, RPBE and optB86b-vdW gave single points on the coarse mesh, with spin only where r²SCAN has moments and with those structures stretched to each one's own lattice, and take r²SCAN's correction for the mesh.", "search": "The potential found 7 forms and tried 49 paths between them. r²SCAN then made 11 relaxations, screened the saddles that could matter by single points, and made 8 climbing-image elastic bands, from bent starts. No saddle's vibrations were calculated. The search allows one vacancy, within 4.6 Å of the guest, and at most one host atom on a wrong site, so it leaves out clusters of vacancies. This is diffusion through the perfect lattice, while in a real film grain boundaries are often much faster.", "definitions": "The migration barrier is the highest saddle of the lowest path found on which the guest can travel without end, over the defect's lowest form. The pair has to travel as a whole, so the vacancy must also get round the guest, or leave it and come back. A binding energy is positive where the two attract. The activation energies are the highest saddle over the lone guest on its site, with and without the cost of making the vacancy, and hold at low temperature while few guests are paired. But where a vacancy costs less than the binding energy, most guests on these sites are paired in equilibrium, so the one with equilibrium vacancies counts from the pair, and equals the migration barrier. Clusters aren't allowed for. A guest that prefers another sort of site has to pay that difference too. A removed host atom goes to a reservoir at either of two limits. Each is where the host meets that pure element (body-centred cubic Mo; diamond-cubic Si) or, if that comes first, where the other element's vacancies cost nothing. Each method has its own limits, which are named as in r²SCAN. These are outer bounds, which ignore antisites, the host's other compounds and any that the guest would form. A relaxation volume is by how much the defect would swell a free crystal, and directions are on the conventional cell's three axes.", "known_errors": "Against measurements, the main method's activation energies with equilibrium vacancies, taken at a pure element's chemical potential or midway between the two and not at these records' narrower limits, were 51% off on average (2.25 eV, and at worst 101% too high, for Mo in MoSi₂) for 10 cases in TiC, ZrC, NbC, NiAl, MoSi₂, TiSi₂, CoSi₂ and TiN, and 9 were too high. That misses our mark for the values. The other functionals erred alike. The cell's size and the search's limits explain a part. The rest, which wasn't tested, is probably that real samples are off stoichiometry, and diffuse by clusters of defects or along boundaries. So diffusion in a real film may be many decades faster. The barrier wasn't checked apart from the other terms. In tests, a final mesh 1.6 times as dense moved 9 barriers by 0.01 eV on average (0.4% of their size, and 0.03 eV at most), and 21 vacancies' formation energies by 0.03 eV on average (1.4% of their size, and 0.13 eV at most). Cells of twice the size moved 14 barriers by 0.09 eV on average (3.0% of their size, and 0.39 eV at most), and 12 vacancies' formation energies by 0.07 eV on average (2.3% of their size, and 0.29 eV at most). VASP in our DFT code's place moved 7 barriers by 0.01 eV on average (0.3% of their size, and 0.02 eV at most), and 4 vacancies' formation energies by 0.01 eV on average (0.3% of their size, and 0.02 eV at most). The search can miss a lower path or form. Of 53 routes that a test searched again, twice as hard and with other potentials, 4 ended with a saddle or a resting form over 0.1 eV lower, and 2 with one that much higher, by up to 23% of the barrier. Binding energies are less sure in proportion. The denser mesh moved 7 of them by 0.03 eV on average (9% of their size, and 0.06 eV at most), and the larger cells moved 10 by 0.04 eV (10%, and 0.14 eV at most).", "doubts": ["Some of these results are doubtful; see the notes after them."], "host": {"name": "Mo₃Si", "structure": "Cr₃Si type (A15)", "space_group": "Pm-3n (223)", "r²SCAN lattice constants, Å": [4.884, 4.884, 4.884], "r²SCAN bulk modulus, GPa": 264, "supercell": "128 sites, at least 13.81 Å from their images", "formation energy, eV per atom": {"r²SCAN": -0.33, "PBEsol": -0.37, "RPBE": -0.31, "optB86b-vdW": -0.31}, "r²SCAN mean Bader charges, e": {"Mo": 0.21, "Si": -0.62}, "r²SCAN chemical potentials, in eV from the pure elements'": {"Mo-rich": {"Mo": 0.0, "Si": -1.32}, "Si-rich": {"Mo": -0.44, "Si": 0.0}}}, "values": {"migration barrier, eV": {"r²SCAN": 3.32, "PBEsol": 3.32, "RPBE": 3.09, "optB86b-vdW": 3.18}, "vacancy's formation energy, eV": {"against pure Mo": {"r²SCAN": 2.22, "PBEsol": 2.33, "RPBE": 2.03, "optB86b-vdW": 2.16}, "Mo-rich": {"r²SCAN": 2.22, "PBEsol": 2.33, "RPBE": 2.03, "optB86b-vdW": 2.16}, "Si-rich": {"r²SCAN": 1.78, "PBEsol": 1.83, "RPBE": 1.62, "optB86b-vdW": 1.75}}, "activation energy with equilibrium vacancies, eV": {"Mo-rich": {"r²SCAN": 3.81, "PBEsol": 3.93, "RPBE": 3.45, "optB86b-vdW": 3.62}, "Si-rich": {"r²SCAN": 3.37, "PBEsol": 3.43, "RPBE": 3.09, "optB86b-vdW": 3.21}}, "binding energy of the lowest pair, eV": {"r²SCAN": 1.73, "PBEsol": 1.72, "RPBE": 1.67, "optB86b-vdW": 1.72}, "activation energy at a fixed concentration of vacancies, eV": {"r²SCAN": 1.59, "PBEsol": 1.6, "RPBE": 1.42, "optB86b-vdW": 1.46}, "r²SCAN binding energy of a pair 4.57 Å apart, partly with the quicker settings, eV": 0.2, "the path's highest hop that moves the guest": {"in which": "the guest moves 2.68 Å", "its top over the lowest pair, eV": {"r²SCAN": 1.74, "PBEsol": 1.8, "RPBE": 1.63, "optB86b-vdW": 1.71}}, "directions": "That barrier is for travel along [0 1 0] or any equivalent. A vacancy that goes further than 4.6 Å from the guest wasn't tried, and might open more directions at that barrier.", "migration barrier in all three dimensions (an upper bound), eV": {"r²SCAN": 3.67, "PBEsol": 3.63, "RPBE": 3.42, "optB86b-vdW": 3.49}, "agreement": "r²SCAN, PBEsol, RPBE and optB86b-vdW put the migration barrier from 3.09 to 3.32 eV, a spread of 7% of r²SCAN's value."}, "rates": {"about": "Each is log₁₀ of a rate in s⁻¹, as ν exp(−E/kT) with that functional's energy. ν is 4.1 THz, the frequency in a sine-shaped well of the limiting hop's r²SCAN height, length and mass. That leaves out the entropy and the number of equivalent hops, which can add two or more decades, and an error of 0.1 eV is 0.75 decades at 400 °C.", "one pair's passages over the highest saddle": {"100 °C": {"r²SCAN": -32.3, "PBEsol": -32.3, "RPBE": -29.1, "optB86b-vdW": -30.3}, "400 °C": {"r²SCAN": -12.3, "PBEsol": -12.3, "RPBE": -10.5, "optB86b-vdW": -11.2}, "800 °C": {"r²SCAN": -3.0, "PBEsol": -3.0, "RPBE": -1.9, "optB86b-vdW": -2.3}}}, "the lowest form, in r²SCAN": {"form": "The guest is on a site of Mo, 0.55 Å from its centre. Empty site: Mo (1.9 Å from the guest).", "guest's nearest atoms' distances, Å": {"Si": [2.56, 2.56, 3.02, 3.02], "Mo": [2.87, 2.87, 2.87, 2.87, 2.88, 3.23, 3.23, 3.23, 3.23]}, "guest's Bader charge, e": -0.78, "guest's Bader volume, Å³": 20.5, "guest's moment, μB": 0.0, "relaxation volume, Å³": -4.2, "atoms around the guest (x y z from it, Å)": "Si -0.73 0.00 2.45; Si -0.73 0.00 -2.45; Mo -0.68 -2.51 1.22; Mo -0.68 -2.51 -1.22; Mo -0.68 2.51 -1.22; Mo -0.68 2.51 1.22; Mo 2.88 0.00 0.00; Si 1.77 2.45 0.00; Si 1.77 -2.45 0.00; Mo 1.76 -1.22 2.42; Mo 1.76 1.22 2.42; Mo 1.76 1.22 -2.42; Mo 1.76 -1.22 -2.42"}, "the highest saddle, in r²SCAN": {"on a hop in which": "an atom of Mo moves 3.13 Å", "that atom's nearest atoms' distances, Å": {"Si": [2.37, 2.45], "Mo": [2.44, 2.55, 2.83, 3.02], "Au": [2.61]}, "guest's nearest atoms' distances, Å": {"Si": [2.51, 2.72, 3.0, 3.08], "Mo": [2.61, 2.68, 2.77, 2.87, 2.89, 3.01, 3.01, 3.2]}, "guest's Bader charge, e": -0.97, "guest's Bader volume, Å³": 19.6, "guest's moment, μB": 0.0, "relaxation volume, Å³": 0.9, "atoms around the guest (x y z from it, Å)": "Si -1.04 -0.20 2.28; Mo -1.97 -1.36 -1.04; Mo 2.67 -0.22 -0.22; Si 1.48 2.28 -0.20; Mo -1.00 2.36 1.04; Mo -1.00 2.29 -1.41; Mo 1.46 1.05 2.27; Si -0.94 -0.07 -2.85; Mo 1.46 -1.43 2.21; Mo -0.95 -2.72 0.86; Si 1.47 -2.70 -0.21; Mo 1.47 1.04 -2.64; Mo 1.44 -1.42 -2.60"}, "path": {"about": "Energies here are r²SCAN's with the quicker settings, over form A, which is the lowest with the final ones. These hops can be repeated without end, and each round advances the guest by 2.44 Å along [0 1 0] on average.", "forms": {"A": {"energy, eV": 0.0, "form": "The guest is on a site of Mo, 0.55 Å from its centre. Empty site: Mo (1.9 Å from the guest)."}, "B": {"energy, eV": 1.14, "form": "The guest is on a site of Mo, 0.17 Å from its centre. Empty site: Mo (2.8 Å from the guest)."}}, "hops": [{"from": "A", "to": "B", "in which": "an atom of Mo moves 3.13 Å", "top, eV": 3.26}, {"from": "B", "to": "B", "in which": "the guest moves 2.68 Å", "top, eV": 1.67}, {"from": "B", "to": "A", "in which": "an atom of Mo moves 3.13 Å", "top, eV": 3.26}]}, "notes_on_the_results": {"doubts": ["A host atom's hop limits the path, and atoms can take wrong sites well under its top. Cycles with two host atoms on wrong sites weren't tried, so the barrier is an upper bound."]}, "run_times": ["r²SCAN relaxation of the perfect supercell, in our DFT code (128 atoms): 153 s on 16 vCPUs (Intel Xeon).", "r²SCAN single points at the full cutoff, on the fine mesh with a search for lower electronic states, and on the coarse mesh, in our DFT code, 7 runs (127 to 128 atoms): 40 to 54 s each on one H100.", "single points in PBEsol, RPBE, optB86b-vdW, in our DFT code, 4 runs (127 to 128 atoms): 12 to 32 s each on one H100.", "relaxations of a reference crystal or molecule in each functional, in our DFT code, 8 runs (1 to 8 atoms): 5 to 21 s each on 8 vCPUs (AMD EPYC, Intel Xeon).", "a search for forms and paths with the learned potential PET-MAD-S 1.6, which only proposes structures (127 atoms): 1,070 s on 8 vCPUs (AMD EPYC).", "a stretch of the search for the lowest path, which is many r²SCAN relaxations and elastic bands, in our DFT code (127 atoms): 284 s on one H100.", "a search for single sites' forms with the learned potential PET-MAD-S 1.6, which only proposes structures, 2 runs (127 to 128 atoms): 82 to 691 s each on 4 vCPUs (AMD EPYC, Intel Xeon).", "r²SCAN relaxations of one site, in our DFT code, 2 runs (127 to 128 atoms): 131 to 159 s each on 8 vCPUs (AMD EPYC, Intel Xeon 6975P-C)."]}